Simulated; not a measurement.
{"material": "amorphous SiO₂/largely crystalline HfO₂ with an oxide layer of 75% V and 25% Ta", "family": "dipole layers between amorphous silica and largely crystalline hafnia", "design": {"dopant": "Ta", "codopant": "V", "share": 75}, "added_cations_1e14_per_cm2": {"Ta": 1.81, "V": 5.44}, "method": "Learned potentials made this structure. NEP89 quenched the two films, and PET-MAD relaxed them, and then, with every mass set to 25 u, melted the middle of the stack at 5000 K, held it at 3200 K for 4.5 ps, cooled it to 1400 K in 9 ps and then to 100 K, and relaxed it. r²SCAN at 500 eV (PAW, Γ point, dipole correction) then relaxed it for up to 12 steps, towards 0.12 eV/Å. Atoms tagged 0 stayed where the potentials put them, and those tagged 2 moved as one body. The undoped stacks' and crystalline oxides' values were calculated beforehand in the DFT code, with the same PAW files. A threshold shift is the vacuum step of a blank, which is the same stack with a layer of HfO₂, less this stack's.", "check_against_measurements": "This method missed its check: for six elements, differences between mean shifts were 0.32 V off, where 0.25 was allowed and predicting no change gives 0.44. That supports a large change's direction, and not its size. The other quantities are unchecked. No measured shift was compared for V.", "limits": "There is no silicon channel, gate metal or fixed charge, and the layer was put at the interface by hand. The potentials have no explicit long-range electrostatics. PET-MAD's energies favour large dipoles more than r²SCAN's do, so it probably exaggerates differences between layers. The slab's free faces can set its gap. The melt's height is fixed by an assumed volume for each oxide, which the added thickness mostly repeats.", "note": "This is one small glass. Its step scatters from glass to glass by 0.6 to 1.2 V, depending on the layer, so only the mean of many is a prediction. A state's shares are as the DFT code divides it among the atoms, and another division would give other shares.", "zero_of_the_shifts": "The blank only adds HfO₂ to HfO₂, which should shift nothing, yet its vacuum step lies 0.26 ± 0.05 V from that of the stack with no layer, for an unknown cause. So the zero of these shifts is unsure by about that much, and those from the blank were mostly more negative than the measured ones.", "threshold_shift_of_all_cells_V": {"mean": -0.383, "standard_error": 0.068, "cells": 124, "mean_from_the_stack_with_no_layer": -0.123}, "r2SCAN": {"vacuum_step_hafnia_less_silica_eV": 0.205, "slab_gap_eV": 0.59, "highest_filled_state_shares": {"Si": 0.0, "O": 0.95, "Hf": 0.05, "V": 0.0, "Ta": 0.0}, "lowest_empty_state_shares": {"Si": 0.02, "O": 0.28, "Hf": 0.0, "V": 0.7, "Ta": 0.0}, "threshold_shift_V": -2.0, "largest_force_left_eV_per_angstrom": 0.111, "dopants": {"Ta": {"effective_coordination_number": 5.25, "oxygen_bond_angstrom": 1.956, "share_of_its_oxygens_on_Si": 0.11, "share_of_its_oxygens_on_Hf": 0.78}, "V": {"effective_coordination_number": 3.76, "oxygen_bond_angstrom": 1.714, "share_of_its_oxygens_on_Si": 0.3, "share_of_its_oxygens_on_Hf": 0.52}}, "Si_O_Si_bridges": 43, "oxygens_on_one_Si": 10, "O_O_bonds": 0}, "structure_from_the_learned_potentials": {"cell_angstrom": [10.5, 10.5, 30.0], "elements": "Si O O Si O O Si O O O O O O O O O O O Si Si O Si O O O O Si Si O O Si O O Si Si O Si O Si Si O O O O Si Si O O O O O O O Si Si O O O Si Si Si O O Si O O O Si O O O Si O O O O Hf O O O O Hf O O O O Hf O O O O O O Hf O Hf O O Hf O O O O Hf Hf Hf Hf Hf O Hf Hf Hf Hf O Hf Hf Hf O Hf O O O O Hf O Hf O O O O O O O O O O Hf O O Hf O Hf O O O O V O V O O V O V O O O V O O O O O V O Ta O O O O O Ta", "tags": "0010011010001101100100001001101110110010011110000110110111001001011101011112112111121122221212222122122211212111212211221112211122121222112221121111111111111111111111111111", "positions_angstrom": [[9.808, 4.388, 6.223], [6.827, 3.411, 8.017], [8.7, 8.917, 12.01], [0.954, 9.727, 6.671], [6.502, 7.398, 5.675], [4.876, 6.759, 10.083], [2.968, 4.472, 9.349], [2.878, 5.903, 8.579], [8.495, 7.378, 10.021], [0.759, 0.532, 5.685], [5.803, 4.938, 6.227], [9.678, 7.114, 7.679], [6.418, 9.539, 13.246], [4.382, 0.287, 12.13], [9.866, 4.404, 7.838], [2.944, 8.282, 9.474], [7.694, 1.403, 12.076], [4.779, 7.23, 7.512], [6.358, 0.833, 6.659], [7.36, 0.908, 10.564], [8.28, 4.0, 5.829], [10.03, 7.358, 6.116], [0.396, 3.266, 5.731], [7.738, 0.859, 7.558], [6.276, 4.662, 10.425], [0.888, 8.255, 5.99], [6.811, 3.658, 6.421], [9.568, 7.851, 11.15], [2.085, 10.043, 11.23], [4.859, 0.7, 7.375], [0.034, 4.121, 9.229], [2.085, 7.479, 11.964], [6.101, 1.57, 17.127], [3.263, 0.778, 7.809], [5.885, 3.463, 9.346], [3.09, 4.591, 10.979], [3.914, 7.117, 8.855], [10.159, 9.804, 7.693], [4.851, 10.011, 13.505], [6.037, 6.415, 6.87], [4.265, 3.652, 8.836], [8.74, 3.917, 12.776], [6.268, 2.01, 10.015], [1.577, 3.696, 9.053], [5.74, 6.025, 11.218], [0.844, 1.93, 6.536], [7.196, 6.24, 8.029], [6.655, 10.052, 5.678], [10.175, 5.834, 5.549], [2.657, 2.112, 11.647], [10.342, 5.429, 10.203], [2.39, 1.992, 7.099], [0.338, 8.416, 10.336], [3.193, 0.697, 11.078], [7.415, 8.677, 6.072], [0.936, 3.987, 12.314], [10.086, 6.74, 12.296], [3.386, 0.876, 9.454], [9.21, 0.554, 8.205], [8.287, 7.394, 8.447], [2.548, 3.614, 12.157], [6.299, 2.237, 5.814], [8.869, 8.301, 5.428], [1.918, 8.53, 10.722], [10.222, 1.77, 7.735], [6.606, 7.342, 11.817], [6.678, 9.914, 10.662], [7.077, 8.922, 11.902], [7.6, 8.695, 7.714], [8.785, 0.642, 9.767], [2.43, 9.941, 7.339], [0.951, 7.302, 13.141], [4.519, 6.852, 17.955], [2.735, 10.489, 20.847], [9.715, 7.421, 19.465], [6.213, 8.967, 24.561], [8.07, 0.698, 16.815], [0.863, 4.812, 18.956], [2.715, 8.969, 24.563], [2.681, 2.438, 20.093], [8.967, 7.974, 16.712], [9.678, 3.622, 19.243], [5.68, 2.859, 19.774], [4.46, 6.564, 22.559], [6.136, 5.588, 20.815], [0.542, 8.7, 13.798], [4.458, 2.566, 24.135], [9.711, 6.528, 24.52], [0.962, 9.288, 22.75], [2.712, 3.714, 24.572], [3.914, 6.056, 15.389], [6.209, 1.273, 24.506], [7.994, 1.714, 14.945], [2.712, 10.404, 23.029], [0.954, 1.318, 22.55], [6.214, 10.404, 23.033], [4.458, 1.313, 22.549], [3.847, 4.673, 18.739], [9.713, 10.408, 23.036], [9.713, 8.971, 24.567], [9.632, 5.3, 20.878], [4.463, 9.286, 22.744], [7.962, 1.317, 22.553], [4.463, 7.82, 24.139], [0.869, 1.187, 20.345], [7.94, 10.031, 20.391], [0.959, 2.566, 24.14], [4.512, 1.476, 20.494], [6.206, 3.715, 24.562], [0.853, 6.336, 20.3], [6.6, 3.356, 18.168], [2.287, 3.313, 18.311], [7.964, 7.82, 24.14], [0.705, 3.807, 15.066], [6.21, 5.154, 23.039], [2.71, 5.155, 23.045], [4.381, 6.25, 20.166], [6.721, 9.59, 16.758], [0.962, 7.822, 24.145], [9.71, 1.275, 24.51], [3.53, 9.41, 17.262], [4.421, 0.331, 18.88], [9.855, 10.472, 16.142], [9.712, 5.158, 23.046], [7.965, 6.566, 22.558], [5.102, 6.918, 14.133], [9.858, 10.319, 20.95], [6.175, 0.274, 20.935], [7.962, 4.04, 22.753], [7.966, 9.289, 22.747], [2.668, 5.584, 20.928], [2.712, 6.527, 24.516], [4.755, 0.364, 14.881], [2.708, 1.273, 24.501], [0.961, 4.041, 22.758], [6.215, 6.524, 24.51], [7.927, 6.431, 20.18], [1.189, 10.247, 18.843], [4.457, 4.037, 22.747], [7.96, 2.568, 24.14], [9.709, 3.717, 24.572], [10.364, 8.814, 18.138], [4.101, 8.205, 20.12], [0.958, 6.569, 22.562], [7.076, 7.074, 18.224], [1.412, 6.204, 14.213], [4.252, 5.481, 17.095], [2.524, 4.602, 16.648], [8.635, 2.086, 13.411], [7.294, 8.266, 20.45], [8.702, 10.126, 18.523], [2.003, 4.689, 14.931], [3.315, 1.978, 17.081], [9.942, 4.367, 11.647], [10.09, 1.481, 13.338], [1.063, 8.495, 16.53], [7.938, 4.69, 18.945], [7.307, 7.905, 16.8], [1.964, 0.163, 15.244], [4.131, 8.571, 13.706], [9.882, 2.504, 20.747], [9.792, 3.145, 10.369], [1.693, 7.803, 19.141], [0.721, 9.668, 15.336], [6.624, 7.125, 15.357], [2.995, 9.345, 19.137], [5.71, 4.618, 16.855], [5.103, 5.604, 12.628], [0.59, 2.285, 18.499], [3.037, 3.904, 13.665], [8.394, 2.392, 17.961], [4.434, 0.552, 16.795]]}, "structure_after_r2SCAN": {"cell_angstrom": [10.5, 10.5, 30.0], "elements": "Si O O Si O O Si O O O O O O O O O O O Si Si O Si O O O O Si Si O O Si O O Si Si O Si O Si Si O O O O Si Si O O O O O O O Si Si O O O Si Si Si O O Si O O O Si O O O Si O O O O Hf O O O O Hf O O O O Hf O O O O O O Hf O Hf O O Hf O O O O Hf Hf Hf Hf Hf O Hf Hf Hf Hf O Hf Hf Hf O Hf O O O O Hf O Hf O O O O O O O O O O Hf O O Hf O Hf O O O O V O V O O V O V O O O V O O O O O V O Ta O O O O O Ta", "tags": "0010011010001101100100001001101110110010011110000110110111001001011101011112112111121122221212222122122211212111212211221112211122121222112221121111111111111111111111111111", "positions_angstrom": [[9.808, 4.388, 6.223], [6.827, 3.411, 8.017], [8.738, 8.87, 11.99], [0.954, 9.727, 6.671], [6.502, 7.398, 5.675], [4.891, 6.748, 10.06], [2.964, 4.467, 9.34], [2.878, 5.903, 8.579], [8.517, 7.346, 10.013], [0.759, 0.532, 5.685], [5.803, 4.938, 6.227], [9.678, 7.114, 7.679], [6.465, 9.546, 13.157], [4.455, 0.32, 11.984], [9.866, 4.404, 7.838], [2.968, 8.304, 9.441], [7.659, 1.484, 12.018], [4.779, 7.23, 7.512], [6.358, 0.833, 6.659], [7.357, 0.919, 10.535], [8.28, 4.0, 5.829], [10.03, 7.358, 6.116], [0.396, 3.266, 5.731], [7.738, 0.859, 7.558], [6.301, 4.645, 10.381], [0.888, 8.255, 5.99], [6.811, 3.658, 6.421], [9.608, 7.834, 11.113], [2.119, 10.018, 11.234], [4.859, 0.7, 7.375], [0.07, 4.211, 9.228], [2.124, 7.394, 11.856], [6.187, 1.499, 16.898], [3.263, 0.778, 7.809], [5.876, 3.444, 9.331], [3.114, 4.57, 10.962], [3.914, 7.117, 8.855], [10.159, 9.804, 7.693], [4.895, 10.029, 13.359], [6.037, 6.415, 6.87], [4.265, 3.652, 8.836], [8.771, 4.103, 12.719], [6.236, 1.972, 9.957], [1.584, 3.684, 9.031], [5.762, 5.994, 11.172], [0.844, 1.93, 6.536], [7.196, 6.24, 8.029], [6.655, 10.052, 5.678], [10.175, 5.834, 5.549], [2.604, 2.094, 11.627], [10.534, 5.56, 10.133], [2.39, 1.992, 7.099], [0.359, 8.436, 10.312], [3.185, 0.703, 11.048], [7.415, 8.677, 6.072], [0.97, 4.06, 12.307], [10.119, 6.671, 12.237], [3.358, 0.89, 9.433], [9.21, 0.554, 8.205], [8.287, 7.394, 8.447], [2.565, 3.6, 12.14], [6.299, 2.237, 5.814], [8.869, 8.301, 5.428], [1.944, 8.522, 10.69], [10.222, 1.77, 7.735], [6.62, 7.324, 11.768], [6.748, 9.891, 10.598], [7.123, 8.897, 11.841], [7.6, 8.695, 7.714], [8.803, 0.683, 9.763], [2.43, 9.941, 7.339], [1.023, 7.272, 13.065], [4.747, 6.833, 17.764], [2.827, 10.429, 20.551], [9.824, 7.376, 19.206], [6.316, 8.894, 24.261], [8.171, 0.658, 16.587], [0.952, 4.791, 18.69], [2.818, 8.897, 24.263], [2.792, 2.409, 19.873], [9.227, 7.896, 16.385], [9.773, 3.573, 18.99], [5.82, 2.809, 19.528], [4.563, 6.492, 22.258], [6.254, 5.539, 20.524], [0.586, 8.712, 13.56], [4.561, 2.494, 23.834], [9.814, 6.456, 24.219], [1.065, 9.216, 22.449], [2.815, 3.642, 24.272], [4.017, 6.107, 15.23], [6.312, 1.201, 24.205], [8.067, 1.868, 14.796], [2.815, 10.331, 22.729], [1.057, 1.246, 22.25], [6.317, 10.332, 22.732], [4.561, 1.241, 22.249], [4.033, 4.638, 18.512], [9.816, 10.336, 22.735], [9.816, 8.899, 24.267], [9.742, 5.241, 20.582], [4.566, 9.214, 22.443], [8.065, 1.245, 22.253], [4.566, 7.748, 23.839], [0.958, 1.131, 20.071], [8.035, 9.961, 20.118], [1.062, 2.494, 23.839], [4.636, 1.45, 20.228], [6.31, 3.643, 24.262], [0.954, 6.304, 20.037], [6.706, 3.316, 17.91], [2.379, 3.332, 18.15], [8.068, 7.748, 23.84], [0.752, 3.813, 15.044], [6.313, 5.082, 22.738], [2.813, 5.083, 22.745], [4.499, 6.235, 19.949], [6.959, 9.487, 16.408], [1.065, 7.75, 23.844], [9.813, 1.203, 24.21], [3.641, 9.41, 16.968], [4.48, 0.331, 18.602], [9.923, 10.541, 15.78], [9.815, 5.086, 22.746], [8.068, 6.494, 22.257], [5.191, 6.961, 13.98], [9.968, 10.245, 20.648], [6.271, 0.209, 20.622], [8.066, 3.968, 22.452], [8.069, 9.217, 22.447], [2.768, 5.533, 20.627], [2.815, 6.455, 24.216], [4.821, 0.438, 14.675], [2.811, 1.201, 24.2], [1.064, 3.969, 22.457], [6.318, 6.452, 24.21], [8.042, 6.373, 19.895], [1.29, 10.218, 18.547], [4.56, 3.965, 22.447], [8.063, 2.496, 23.839], [9.812, 3.645, 24.272], [10.493, 8.754, 17.885], [4.175, 8.181, 19.851], [1.061, 6.497, 22.262], [7.297, 7.02, 17.886], [1.452, 6.216, 14.164], [4.419, 5.478, 16.9], [2.638, 4.682, 16.519], [8.665, 2.235, 13.27], [7.372, 8.206, 20.122], [8.831, 10.063, 18.24], [2.053, 4.689, 14.871], [3.356, 2.048, 16.838], [10.015, 4.602, 11.671], [10.11, 1.614, 13.149], [1.227, 8.613, 16.253], [8.034, 4.644, 18.661], [7.551, 7.83, 16.463], [2.049, 0.257, 14.907], [4.164, 8.597, 13.524], [9.968, 2.443, 20.481], [9.749, 3.363, 10.388], [1.776, 7.773, 18.834], [0.815, 9.747, 15.063], [6.82, 7.04, 15.049], [3.09, 9.317, 18.854], [5.834, 4.57, 16.575], [5.12, 5.561, 12.563], [0.705, 2.259, 18.254], [3.092, 3.87, 13.63], [8.485, 2.323, 17.744], [4.455, 0.612, 16.572]]}, "run_times": ["melt and quench of 2 cells with the learned potential PET-MAD, 64 runs (172 atoms): 4,335 to 5,712 s each on 4 vCPUs (AMD EPYC).", "r²SCAN relaxation, 128 runs (172 atoms): 114 to 1,247 s each on 16 vCPUs (AMD EPYC, Intel Xeon).", "HSE06 single point, 4 runs (172 atoms): 740 to 2,369 s each on 16 vCPUs (AMD EPYC, Intel Xeon)."]}